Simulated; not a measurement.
{"formula": "C14H14ClNO2S", "space_group": "P-1", "property": "effective masses", "method": {"name": "r²SCAN+rVV10 without spin–orbit coupling or phonons, as the bare bands' conductivity masses, averaged over each edge's carriers at 300 K", "program": "The DFT code and BoltzTraP2 26.3.1"}, "notes": ["A carrier's mass is the harmonic mean over directions.", "The distance to the next band is the least at one k-point, among the states within 0.1 eV of the edge.", "A density-of-states mass gives the effective density of states at 300 K, and can lie under the conductivity mass where a band isn't parabolic.", "Values are capped at 50 mₑ. A heavier mass is only rough, and the interpolation's noise can make it far too light.", "Coordinates of k are in the reciprocal axes of the conventional cell.", "The remaining notes are on the crystal's structure and ground state.", "In a crystal of molecules, the gap in r²SCAN+rVV10 was typically 35 to 45% narrower than by G₀W₀ in our tests."], "structure": {"cell": {"a": 7.976, "b": 8.023, "c": 10.614, "alpha": 94.77, "beta": 95.67, "gamma": 107.34}, "sites": [["C", "2i", 0.0555, 0.2874, 0.0469], ["C", "2i", 0.0701, 0.4552, 0.2453], ["C", "2i", 0.1114, 0.5688, 0.7784], ["C", "2i", 0.1249, 0.7377, 0.9774], ["C", "2i", 0.1561, 0.3851, 0.1576], ["C", "2i", 0.2132, 0.6657, 0.8915], ["C", "2i", 0.2266, 0.9822, 0.6531], ["C", "2i", 0.2583, 0.0885, 0.3481], ["C", "2i", 0.2738, 0.9251, 0.3074], ["C", "2i", 0.4054, 0.9576, 0.651], ["C", "2i", 0.4072, 0.6954, 0.9275], ["C", "2i", 0.4245, 0.7944, 0.6097], ["C", "2i", 0.4093, 0.2283, 0.3914], ["C", "2i", 0.4402, 0.9026, 0.309], ["H", "2i", 0.1455, 0.5279, 0.3338], ["H", "2i", 0.1418, 0.9329, 0.5621], ["H", "2i", 0.1292, 0.1063, 0.3492], ["H", "2i", 0.1574, 0.9126, 0.7265], ["H", "2i", 0.164, 0.6764, 0.5241], ["H", "2i", 0.1553, 0.8151, 0.2767], ["H", "2i", 0.1991, 0.8153, 0.0647], ["H", "2i", 0.2397, 0.1211, 0.6727], ["H", "2i", 0.2969, 0.4044, 0.1764], ["H", "2i", 0.4004, 0.3556, 0.4268], ["H", "2i", 0.4335, 0.5704, 0.9352], ["H", "2i", 0.4521, 0.777, 0.0191], ["H", "2i", 0.4528, 0.7744, 0.2795], ["H", "2i", 0.4868, 0.76, 0.8572], ["O", "2i", 0.0675, 0.3522, 0.5723], ["O", "2i", 0.3621, 0.446, 0.7045], ["N", "2i", 0.2721, 0.6472, 0.5643], ["S", "2i", 0.2075, 0.4865, 0.6533], ["Cl", "2i", 0.1548, 0.1934, 0.9352]], "relaxed_in": "r²SCAN+rVV10", "starting_structure": "a measured one from the Crystallography Open Database"}, "values": {"electron_mass_mₑ": 3.8, "electron_masses_by_direction_mₑ": {"at 17° from [10−1]": 2.5, "at 5° from [101]": 3.9, "at 13° from b": 8.1}, "electron_density_of_states_mass_mₑ": 3.1, "effective_density_of_conduction_states_at_300_K_per_cm3": 1.4e+20, "conduction_bottom_at": "zone-boundary point k = (−0.5, 0.5, 0.5)", "distance_to_the_next_conduction_band_eV": 0.11, "hole_mass_mₑ": 11, "hole_masses_by_direction_mₑ": {"at 20° from [10−1]": 6.0, "at 14° from [1−11]": 10, "at 16° from the normal to the ac plane": "over 50"}, "hole_density_of_states_mass_mₑ": 7.0, "effective_density_of_valence_states_at_300_K_per_cm3": 4.7e+20, "valence_top_at": "zone-boundary point k = (0.5, 0, 0)", "distance_to_the_next_valence_band_eV": 0.02}, "ground_state": {"method": "r²SCAN+rVV10", "program": "dft", "energy_above_hull_meV_per_atom": 224, "magnetic_order": "none"}, "notes_on_the_results": {"notes": ["Holes, whose edge lies at the zone-boundary point k = (0.5, 0, 0): 6.01 mₑ at 20° from [10−1], 10.5 at 14° from [1−11] and 54 at 16° from the normal to the ac plane, with a harmonic mean of 10.7. Their density-of-states mass, with all bands and valleys, is 7.05 mₑ. At the edge's own wavevector, the next band lies 0.17 eV lower. Among the states within 0.1 eV of the edge, that vertical distance falls to about 0.02 eV.", "The remaining notes are on the crystal's structure and ground state.", "Its volume ends 7% smaller than in the measured structure from which it began. The calculation leaves out thermal and zero-point expansion."], "on_the_method": {"known_error": "We have no test on crystals of molecules or on bands as narrow as its electrons' and holes', whose masses depend strongly on the functional, and whose real carriers often hop as small polarons."}}, "run_times": {"this_property": ["r²SCAN+rVV10 single point with band energies, 4 runs (66 atoms, 18 k-points): from 14 s (bands at 51 k-points) to 1.8 min (bands at 295 k-points) on 16 vCPUs, summing to 3.8 min.", "BoltzTraP2, band interpolation and Boltzmann transport (66 atoms, 6 bands, 306 irreducible k-points): 3 s on 4 vCPUs (AMD EPYC).", "Together these used 61 vCPU-minutes."]}}